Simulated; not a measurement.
{"formula": "La6Sn2CN", "space_group": "Fm-3m", "property": "electric field gradients and quadrupole couplings", "method": {"name": "r²SCAN", "program": "dft", "known_error": "In our tests on 74 crystals, 83 quadrupole couplings of various elements lay typically 10% from the measured ones, and within 25% four times in five, though small ones can be far off."}, "notes": ["The gradients are for atoms at rest. Vzz is the tensor's principal value of largest size. A coupling is the size of eQVzz/h, for the isotope's tabulated quadrupole moment Q (Stone, IAEA, INDC(NDS)-0833, 2021).", "Spin–orbit coupling is left out, which can move the gradients at and beside Sn. In our tests it moved some heavy elements' by next to nothing, and Bi's in Bi₂Se₃ by over half."], "structure": {"cell": {"a": 10.33}, "sites": [["La", "24e", 0.2508, 0, 0], ["Sn", "8c", 0.25, 0.25, 0.25], ["C", "4a", 0, 0, 0], ["N", "4b", 0.5, 0.5, 0.5]], "relaxed_in": "r²SCAN", "starting_structure": "a calculated one from the Alexandria database"}, "values": {"sites": {"La": {"Vzz_1e21_V_per_m2": -31.9, "asymmetry": 0.0, "Vzz_axis": "along ⟨100⟩ (along its bonds to C and N)", "isotope": "139La", "quadrupole_coupling_size_MHz": 159, "highest_NQR_line_MHz": 34.1}, "Sn": {"Vzz_1e21_V_per_m2": 0.0}, "C": {"Vzz_1e21_V_per_m2": 0.0}, "N": {"Vzz_1e21_V_per_m2": 0.0}}}, "ground_state": {"method": "r²SCAN", "program": "dft", "energy_above_hull_meV_per_atom": 0, "magnetic_order": "none"}, "notes_on_the_results": {"notes": ["Among the atoms of La, Vzz lies along 3 different directions."]}, "run_times": {"this_property": ["r²SCAN single point with electric field gradients, 2 runs (10 atoms): 16 s (9×9×9 k-mesh) and 25 s (11×11×11 k-mesh) on 4 vCPUs (AMD EPYC)."]}}